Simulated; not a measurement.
{"defect": "Si in place of Ga", "passivant": "H", "place": "0.9 Å into the GaN from interface 1, the Ga face, (0001), of GaN under Al₂O₃", "stack": "Al₂O₃ on GaN(0001)", "series": ["H beside Si on the Ga site of GaN in a stack of Al₂O₃ on GaN(0001), by its depth at interface 1, the Ga face, (0001), of GaN under Al₂O₃"], "model": "The clean cell has 285 atoms and is 11.5 × 11.5 Å in the plane. It repeats 13 Å of GaN and 11 Å of amorphous Al₂O₃, with no vacuum. The cell is a periodic stack of 13 Å of GaN(0001), at its own r²SCAN lattice in the plane, and 11 Å of amorphous Al₂O₃, of about 3.2 g/cm³. The channel's two faces have 14 Ga–O, 12 N–Al, 3 N–H and 1 Ga–H bonds. The film has just enough oxygen to close every shell. The learned potentials NEP89 and PET-MAD melted the film and cooled it over about 110 ps, with restraints that kept the faces' chosen bonds, the layers and a small dipole, and hindered its crystallising. It was chosen from several such quenches for a clean gap and a weak field in the channel, in r²SCAN. r²SCAN made and undid 24 defects in it, to let it settle, and relaxed its atoms and its period. A real interface has many local structures, and this is only one model. The disorder of so small a cell leaves a built-in field of about 0.9 V/nm in the film, in HSE06, which shifts its levels with depth. The Al₂O₃ has partly ordered, following the crystal, with its O in five planes, so it is no true glass, though its band edges are taken as the glass's.", "method": "Plane-wave PAW DFT in our DFT code, with waves that fade out about a cutoff of 510 eV and end at 561, the one k-point (¼, ¼, ¼) and 0.01 eV of Gaussian smearing. The meta-GGA r²SCAN and the screened hybrid HSE06 each relaxed all the atoms, at a fixed lattice. The learned potential PET-MAD, which knows no charge, relaxed 54 starts of the bare defect and 92 with the passivant, and proposed their forms. Rough neutral single points, and then the relaxed states' orbitals, suggested which charges could be stable with the Fermi level between about -0.4 and 4.8 eV on HSE06's scale below. No charge past ±4 was tried, nor past ±2 in a cell that differs from the clean one only by an O atom or an added H. r²SCAN relaxed the likeliest forms, and any that were built by rule, with the charge +1, 0 or −1 when bare and +2, +1, 0 or −2 with the passivant. In each charge that the bare defect or the passivated one held, it also relaxed any new form among the lowest two that another learned potential found from those forms and 32 or more distortions. For the bare and the passivated defect that search had two rounds, whose starts and forms are counted together, repeats included. The second had more and other distortions, and handed up to twice as many forms to r²SCAN. Since the first binding energies suggested that the two cells had settled differently, each was then also started from the other's stable states, with the passivant taken out or put in as ions. HSE06 relaxed the lowest of them, and further starts. Each charge's lowest state was then solved again with a free spin and a search for lower electronic states. A charge counts only if it stays at the defect, and its periodic images are removed by this study's own solution of Komsa and Pasquarello's model for layered dielectrics. The single points are only of the charges that HSE06 holds. So small a cell can't show a shallow level. A layer's band edges are calculated apart, in the same functional on a k-mesh, and lined up by the potential at its inner atoms. They are the bulk material's, and lack a thin layer's confinement, though a monolayer's are those of the lone sheet. A crystal's have r²SCAN's shift from spin–orbit coupling, which nothing else has, and a glass's lie in the tails of its bands. No energy has vibrations or temperature.", "known_errors": "Against 10 measured activation energies of H₂'s reaction with dangling bonds and of the H's loss, with zero-point terms, HSE06 was 0.35 eV off on average (16% of their size). That missed our marks, but beat predicting no change between like cases. The others' mean misses were: HISS 0.36 eV (17%), r²SCAN 0.39 eV (18%). At the Si and Ge of a channel, its barriers counted from H₂ in the gas were on average 0.33 eV too low (21%), and its energies to free an H atom 0.48 eV too high (18%). Some of the measured barriers count from H₂ dissolved in the oxide, which could move that first error by 0.1 eV (6%) either way. Those are all in Si, SiGe, SiC or SiO₂, and no other material's, passivant's or step's energy was checked. r²SCAN's anharmonic X–H stretches were on average 2.6% from 12 measured ones, some of them on free surfaces. That failed our check, as it did no better between like cases than predicting no change. Against 10 measured levels of dangling bonds at Si and SiC under SiO₂, HSE06 was 0.58 eV off on average (28% of the gap). That failed our check, as it did no better between like cases than predicting no change. On Si its +1/0 levels were on average 0.31 eV too low (28%), and its 0/−1 levels 0.13 eV too high (12%). On SiC those of a C adatom over a second-layer C, which may not be the measured centre, were 2.01 eV too high (62%). On the hollow site, which was tried afterwards, its +1/0 level was 0.43 eV too low (13%), and its 0/−1 level 0.92 eV too high (28%). Against 46 measured levels of main-group defects in bulk crystals, placed in the middle of such stacks' channels, HSE06 gave a value for 43, and was 0.13 eV off on average (7% of the gap). That missed our marks, but beat predicting no change between like cases. Against 24 measured levels of transition metals placed likewise, HSE06 was 0.18 eV off on average (13% of the gap). That passed our check. Against 9 measured levels in insulators, which are less surely assigned, HSE06 gave a value for 7, and was 0.54 eV off on average (8% of the insulator's calculated gap), mostly too low. That missed our marks, but beat predicting no change between like cases. Against 36 measured valence offsets at insulators, HSE06 was 0.73 eV off on average (36% of their size), mostly too low. That missed our marks, but beat predicting no change between like cases. HSE06's isotropic hyperfine couplings were a median of 22% from 9 measured ones. That missed our marks, but beat predicting no change between like cases. This stack's HSE06 barrier for holes from GaN into amorphous Al₂O₃, at its (0001) face, is 0.65 eV (60%) under the median of 5 laboratories' measurements, which span 1.4 eV. This stack's HSE06 barrier for holes from GaN into amorphous Al₂O₃, at its (000-1) face, is 0.56 eV (28%) under one laboratory's measurement. This stack's HSE06 barrier for electrons from GaN into amorphous Al₂O₃, at its (0001) face, is 0.40 eV (18%) under one laboratory's measurement. A 4×4 k-mesh moved r²SCAN's formation energies of seven defects by up to 0.03 eV (about 1%) in a stack on Si that is 12 Å wide, and a Si vacancy's by 0.18 eV (about 5%) in one of 11 Å. The search for forms had one round unless the method says two, and it can miss a lower one, above all in a glass. After one round, a harder search put some charge over 0.1 eV lower in r²SCAN in 18 of 70 random defects, by 0.55 eV on average (19% of those formation energies) and up to 1.3. After two, a third round did so in 8 of 50 others, by 0.47 eV on average (23% of those formation energies) and up to 1.0. A state with fewer than two unpaired electrons had our DFT code's light search for lower electronic states, and its standard one lowered none of 180 such states. In 139 defects, VASP's r²SCAN levels on the same structures differed by 0.02 eV on average (0.8% of the first layer's HSE06 gap). In 73 cases drawn at random, a wider search from another seed found a passivated form over 0.1 eV lower in r²SCAN for 21, by up to 3.44 eV (74% of its binding energy). In 69 cases, VASP's r²SCAN binding energy on the same structures differed by 0.03 eV on average (0.5%).", "notes": ["In HSE06's charge +1 the passivant is beyond a covalent bond's length from every atom of the stack.", "In HSE06's charge +2 and +1 the passivant isn't bonded to Si286, as it is in the rest. A level between the two sorts moves the passivant, which may have a barrier.", "The lone interstitial: In HSE06's charge +1 it brings the new bonds N14–Ga59 and N74–H286. In HSE06's charge −1 it brings the new bonds Ga46–H286, Ga48–H286 and Ga58–H286.", "At a level outside the gap of GaN, one of the two charges would in time give its carrier to those bands. It stays at the defect here, since this thin cell's gap is wider or its own atoms hold it.", "With the passivant: In charge +2 and 0 the atoms ended in different forms in HSE06 and r²SCAN, so part of their difference is one of structure."], "conventions": "Edges, levels and orbitals count from each functional's own valence edge of GaN, where that layer comes nearest to the bare defect, though a lone interstitial inside that layer counts from the edge at its own place. A built-in field makes that edge vary with depth, which moves any energy that changes the charge. A binding energy is what it takes to remove the passivant, and a reaction energy is negative where passivation gives energy off. An energy at an edge or at mid-gap has the Fermi level there in GaN, and each defect in its lowest held charge. Atoms keep their numbers in the clean stack, added ones follow those, and z runs across the layers. Each near atom is at its periodic image nearest the defect, so a bond may cross the cell's edge. An IAO charge is an atom's charge in our DFT code's intrinsic atomic orbitals.", "band_edges_eV": {"HSE06": {"GaN": {"valence": 0.0, "conduction": 3.21}, "amorphous Al₂O₃": {"valence": -0.42, "conduction": 5.02}}, "HISS": {"GaN": {"valence": 0.0, "conduction": 4.06}, "amorphous Al₂O₃": {"valence": -0.66, "conduction": 5.85}}, "TASK": {"GaN": {"valence": 0.0, "conduction": 3.11}, "amorphous Al₂O₃": {"valence": -0.26, "conduction": 5.85}}, "r²SCAN": {"GaN": {"valence": 0.0, "conduction": 2.36}, "amorphous Al₂O₃": {"valence": -0.15, "conduction": 4.23}}, "G₀W₀ from HSE06, in the bulk crystal, on HSE06's scale, with no like correction to the defect's levels": {"known_error": "G₀W₀'s edges aren't shown to be better than the hybrids'. It has no vertex terms or vibrations, its gap of Si is 1.41 eV, or 26% over the 1.12 measured at room temperature, and a start from r²SCAN made seven crystals' gaps 6 to 15% narrower.", "GaN": {"valence": -0.8, "conduction": 3.11}}}, "binding_energy_eV": {"against a free H atom": {"with both in charge +1": {"HSE06": -0.33, "HISS": -0.38, "r²SCAN": -0.13}, "at the valence edge": {"HSE06": 3.92, "HISS": 4.4, "r²SCAN": 3.38}, "at mid-gap": {"HSE06": 2.31, "HISS": 2.37, "r²SCAN": 2.2}, "at the conduction edge": {"HSE06": 1.8, "HISS": 2.36, "r²SCAN": 1.59}}, "against interstitial H, as found at one place 5.1 Å into the GaN": {"at the conduction edge, where HSE06 gives that the charge −1": {"HSE06": 1.26, "r²SCAN": 1.21}}}, "reaction_energy_at_mid-gap_eV": {"exchanging atoms with H₂ molecules": {"HSE06": -0.05, "HISS": -0.11, "r²SCAN": 0.14}}, "effect on the gap of GaN": {"bare, it has the charge +1 across the gap, as a fixed charge or an ionised donor; with the passivant, it has a deep level in the gap": ["HSE06", "HISS", "TASK", "r²SCAN"]}, "lowest_held_charges_as_the_Fermi_level_rises_through_that_gap": {"bare": {"HSE06": ["+1"], "HISS": ["+1"], "TASK": ["+1"], "r²SCAN": ["+1"]}, "passivated": {"HSE06": ["+2", "0"], "HISS": ["+2", "0"], "TASK": ["+2", "0"], "r²SCAN": ["+2", "0"]}}, "charge_transition_levels_eV": {"bare": {"+1/−1": {"HSE06": 4.0, "HISS": 4.53, "TASK": 3.83}}, "passivated": {"+2/+1, which are never the lowest together in HSE06": {"HSE06": 4.25, "HISS": 4.78, "TASK": 3.84, "r²SCAN": 3.51}, "+2/0": {"HSE06": 2.66, "HISS": 3.05, "TASK": 2.36, "r²SCAN": 2.07}, "+1/0, which are never the lowest together in HSE06": {"HSE06": 1.08, "HISS": 1.32, "TASK": 0.88, "r²SCAN": 0.64}}}, "agreement_of_the_functionals": {"spread_of_the_binding_energy_at_mid-gap": "0.17 eV, or 7% of HSE06's binding energy", "all_give_the_reaction_with_the_elements_one_sign": false}, "bare_at_mid-gap_in_HSE06": [{"charge": "+1", "net_spin_moment_mu_B": 0, "atoms": [{"atom": "Si286", "bonds_angstrom": {"O154": 1.687, "N124": 1.777, "N134": 1.781, "N125": 1.8}, "bond_angles_degrees": [103.4, 106.8, 107.0, 107.7, 112.2, 119.8], "iao_charge": 1.52}, {"atom": "O154", "bonds_angstrom": {"Si286": 1.687, "Al276": 1.816}, "bond_angles_degrees": [134.6], "iao_charge": -0.85, "iao_charge_in_the_clean_stack": -0.82}, {"atom": "Al275", "bonds_angstrom": {"O176": 1.846, "O165": 1.878, "O151": 1.896, "O197": 1.957, "O267": 2.028}, "iao_charge": 1.29, "iao_charge_in_the_clean_stack": 1.28}], "new_bonds_angstrom": {"N124–Si286": 1.78, "N125–Si286": 1.8, "N134–Si286": 1.78, "O154–Si286": 1.69, "Al178–O217": 2.14}, "broken_bonds_angstrom": {"O154–Al275": 2.4}, "largest_move_of_a_host_atom_angstrom": {"within 5 Å": 0.34, "beyond": 0.27}, "included_correction_for_periodic_images_eV": 0.11}], "passivated_in_HSE06": [{"charge": "+2", "net_spin_moment_mu_B": 0, "atoms": [{"atom": "Si286", "bonds_angstrom": {"O154": 1.691, "N134": 1.774, "N124": 1.775, "N125": 1.801}, "bond_angles_degrees": [103.5, 107.0, 107.3, 107.5, 112.7, 118.9], "iao_charge": 1.52}, {"atom": "H287", "bonds_angstrom": {"O158": 0.974}, "iao_charge": 0.41}, {"atom": "O154", "bonds_angstrom": {"Si286": 1.691, "Al276": 1.818}, "bond_angles_degrees": [133.8], "iao_charge": -0.85, "iao_charge_in_the_clean_stack": -0.82}, {"atom": "Al275", "bonds_angstrom": {"O176": 1.844, "O165": 1.865, "O151": 1.931, "O197": 1.959, "O267": 2.011}, "iao_charge": 1.3, "iao_charge_in_the_clean_stack": 1.28}, {"atom": "O212", "bonds_angstrom": {"Al213": 1.791, "Al230": 1.865, "Al228": 2.019}, "bond_angles_degrees": [110.2, 110.9, 116.0], "iao_charge": -0.87, "iao_charge_in_the_clean_stack": -0.87}, {"atom": "Al231", "bonds_angstrom": {"O274": 1.777, "O201": 1.781, "O171": 1.782, "O284": 1.798}, "bond_angles_degrees": [87.4, 92.8, 106.3, 106.4, 120.4, 130.9], "iao_charge": 1.37, "iao_charge_in_the_clean_stack": 1.33}], "new_bonds_angstrom": {"N124–Si286": 1.77, "N125–Si286": 1.8, "N134–Si286": 1.77, "O154–Si286": 1.69, "O155–Al228": 2.19, "O158–H287": 0.97, "Al178–O217": 2.08, "O212–Al228": 2.02}, "broken_bonds_angstrom": {"O154–Al275": 2.4, "O212–Al231": 2.6}, "largest_move_of_a_host_atom_angstrom": {"within 5 Å": 0.44, "beyond": 0.27}, "included_correction_for_periodic_images_eV": 0.4, "near_atoms_angstrom": {"Si286": [-0.13, -0.2, -0.5], "O154": [-0.12, -0.52, 1.16], "N125": [0.27, 1.47, -1.06], "N124": [1.13, -1.27, -1.14], "N134": [-1.74, -0.59, -1.11], "O151": [-0.74, 2.41, 1.45], "H287": [2.22, 1.12, 1.54], "Al276": [0.39, -1.95, 2.16], "Al275": [-1.51, 0.95, 2.46], "Ga143": [2.06, 2.18, -0.63], "Ga136": [-1.0, 2.88, -0.37], "Ga142": [3.01, -0.77, -0.64], "O165": [-2.88, 0.63, 1.24], "O158": [2.09, 2.07, 1.33], "Ga150": [-3.16, 0.75, -0.6], "Ga138": [0.72, -3.16, -0.72], "Ga110": [0.29, 1.68, -3.11], "Ga109": [1.19, -1.31, -3.17], "O197": [0.14, 1.13, 3.49], "Ga119": [-1.88, -0.58, -3.12], "N94": [-0.14, -0.07, -3.77], "Al230": [0.55, 2.74, 2.74], "O267": [-2.32, -0.63, 3.39], "O176": [-2.57, 1.99, 3.55], "Al228": [3.7, 2.84, 2.29], "O212": [2.09, 3.71, 3.14], "Al213": [1.86, 5.45, 2.8], "O171": [4.63, 3.71, 3.52], "O274": [3.56, 2.46, 5.85], "Al231": [3.8, 4.04, 5.07], "O201": [2.91, 5.47, 5.63], "O284": [5.37, 4.67, 5.68]}}, {"charge": "+1", "net_spin_moment_mu_B": 1, "atoms": [{"atom": "Si286", "bonds_angstrom": {"O154": 1.699, "N124": 1.778, "N134": 1.785, "N125": 1.804}, "bond_angles_degrees": [104.3, 104.8, 107.0, 107.4, 111.6, 121.6], "iao_charge": 1.51}, {"atom": "H287", "bonds_angstrom": {}, "iao_charge": 0.07}, {"atom": "O154", "bonds_angstrom": {"Si286": 1.699, "Al276": 1.819}, "bond_angles_degrees": [134.0], "iao_charge": -0.84, "iao_charge_in_the_clean_stack": -0.82}, {"atom": "Al275", "bonds_angstrom": {"O176": 1.85, "O165": 1.876, "O151": 1.895, "O197": 1.962, "O267": 2.039}, "iao_charge": 1.29, "iao_charge_in_the_clean_stack": 1.28}], "new_bonds_angstrom": {"N124–Si286": 1.78, "N125–Si286": 1.8, "N134–Si286": 1.79, "O154–Si286": 1.7, "Al178–O217": 2.15}, "broken_bonds_angstrom": {"O154–Al275": 2.37}, "largest_move_of_a_host_atom_angstrom": {"within 5 Å": 0.32, "beyond": 0.24}, "hirshfeld_spins": {"H287": 0.49, "O158": 0.09, "O157": 0.07}, "hyperfine_couplings_MHz": [{"atom": "H287", "isotope": "H-1", "isotropic": 1263.3, "principal_values": [1258.3, 1260.2, 1271.3]}, {"atom": "Ga143", "isotope": "Ga-69", "isotropic": -87.9, "principal_values": [-90.7, -90.4, -82.6]}, {"atom": "O158", "isotope": "O-17", "isotropic": -48.6, "principal_values": [-80.5, -32.9, -32.6]}, {"atom": "O157", "isotope": "O-17", "isotropic": -55.7, "principal_values": [-79.9, -44.0, -43.2]}], "localised_orbitals": [{"eV": -0.37, "spin": "up", "filling": 1.0, "share_on_the_near_atoms": 0.78, "largest_shares": {"H287": 0.37, "O158": 0.12, "O157": 0.1, "O154": 0.06}}, {"eV": 3.09, "spin": "down", "filling": 0.0, "share_on_the_near_atoms": 0.81, "largest_shares": {"H287": 0.44, "O158": 0.07}}], "included_correction_for_periodic_images_eV": 0.11}, {"charge": "0", "net_spin_moment_mu_B": 0, "atoms": [{"atom": "Si286", "bonds_angstrom": {"H287": 1.444, "N125": 1.776, "N124": 1.783, "N134": 1.786}, "bond_angles_degrees": [102.5, 105.3, 109.6, 111.9, 113.0, 113.7], "iao_charge": 1.2}, {"atom": "H287", "bonds_angstrom": {"Si286": 1.444}, "iao_charge": -0.09}, {"atom": "O267", "bonds_angstrom": {"Al189": 1.837, "Al262": 1.869, "Al211": 1.875}, "bond_angles_degrees": [88.1, 98.7, 149.1], "iao_charge": -0.89, "iao_charge_in_the_clean_stack": -0.86}, {"atom": "Al275", "bonds_angstrom": {"O154": 1.752, "O176": 1.871, "O151": 1.882, "O165": 1.939, "O197": 2.194}, "iao_charge": 1.32, "iao_charge_in_the_clean_stack": 1.28}], "new_bonds_angstrom": {"N124–Si286": 1.78, "N125–Si286": 1.78, "N134–Si286": 1.79, "Si286–H287": 1.44}, "broken_bonds_angstrom": {"O267–Al275": 2.51}, "largest_move_of_a_host_atom_angstrom": {"within 5 Å": 1.04, "beyond": 0.23}, "included_correction_for_periodic_images_eV": -0.02}], "hydrogen's_vibrations_in_r²SCAN": {"charge": "+2", "stretches_with_only_that_bond's_atoms_moving_per_cm": [{"bond": "O158–H287", "length_angstrom": 0.979, "with_H": {"harmonic": 3531, "anharmonic_fundamental": 3325}, "with_D": {"harmonic": 2571, "anharmonic_fundamental": 2462}}], "harmonic_modes_of_its_H_with_all_other_atoms_held_per_cm": [831, 969, 3434], "their_zero_point_energy_eV": {"H": 0.324, "D": 0.23}}, "higher_forms_with_the_passivant": {"charge +2": {"r²SCAN": [{"eV_higher": 0.05, "net_spin_moment_mu_B": 0, "new_bonds_angstrom": {"N124–Si286": 1.78, "N125–Si286": 1.8, "N134–Si286": 1.77, "O154–Si286": 1.7, "O155–Al228": 2.18, "O158–H287": 0.98, "Al178–O217": 2.09, "O212–Al228": 2.03}, "broken_bonds_angstrom": {"O154–Al275": 2.38, "O212–Al231": 2.55}}, {"eV_higher": 0.2, "net_spin_moment_mu_B": 0, "new_bonds_angstrom": {"N124–Si286": 1.77, "N125–Si286": 1.79, "N134–Si286": 1.79, "O154–Si286": 1.71, "O165–H287": 0.98, "Al178–O217": 2.13}}, {"eV_higher": 0.47, "net_spin_moment_mu_B": 0, "new_bonds_angstrom": {"N124–Si286": 1.76, "N125–Si286": 1.82, "N134–Si286": 1.77, "O151–H287": 0.97, "O154–Si286": 1.7, "Al178–O217": 2.09}, "broken_bonds_angstrom": {"O154–Al275": 2.43, "Al182–O239": 2.58}}, {"eV_higher": 0.92, "net_spin_moment_mu_B": 0, "new_bonds_angstrom": {"N124–Si286": 1.75, "N125–Si286": 1.75, "N134–Si286": 1.75, "O154–Si286": 1.87, "O154–H287": 0.99, "O155–Al213": 2.21, "Al178–O217": 2.09}, "broken_bonds_angstrom": {"O154–Al275": 2.67, "Al182–O239": 2.62}}, {"eV_higher": 1.02, "net_spin_moment_mu_B": 0, "new_bonds_angstrom": {"N124–Si286": 1.78, "N125–Si286": 1.81, "N134–Si286": 1.79, "O153–H287": 0.97, "O154–Si286": 1.72, "O217–Al276": 2.04}, "broken_bonds_angstrom": {"O154–Al275": 2.34}}, {"eV_higher": 1.14, "net_spin_moment_mu_B": 0, "new_bonds_angstrom": {"N124–Si286": 1.76, "N125–Si286": 1.79, "N125–H287": 1.05, "N134–Si286": 1.77, "O154–Si286": 1.67, "Al178–O217": 2.14}, "broken_bonds_angstrom": {"Ga110–N125": 2.79, "O154–Al275": 2.49, "Al182–O239": 2.58}}, {"eV_higher": 1.3, "net_spin_moment_mu_B": 0, "new_bonds_angstrom": {"N94–Si286": 1.96, "N124–Si286": 1.75, "N125–Si286": 1.75, "N134–Si286": 1.75, "O154–H287": 0.97, "O217–Al276": 2.07}, "broken_bonds_angstrom": {"Ga79–N94": 2.47}}, {"eV_higher": 2.15, "net_spin_moment_mu_B": 0, "new_bonds_angstrom": {"N124–Si286": 1.7, "N125–H287": 1.02, "N134–Si286": 1.68, "O154–Si286": 1.6, "O155–Al213": 2.24, "Al178–O217": 2.19}, "broken_bonds_angstrom": {"O154–Al275": 2.48}}]}, "charge 0": {"HSE06": [{"eV_higher": 0.05, "net_spin_moment_mu_B": 0, "new_bonds_angstrom": {"N124–Si286": 1.82, "N125–Si286": 1.87, "N134–Si286": 1.96, "O154–Si286": 1.8, "Al178–O217": 2.23, "Si286–H287": 1.56}}], "r²SCAN": [{"eV_higher": 0.03, "net_spin_moment_mu_B": 0, "new_bonds_angstrom": {"N124–Si286": 1.78, "N125–Si286": 1.78, "N134–Si286": 1.79, "Si286–H287": 1.44}, "broken_bonds_angstrom": {"O267–Al275": 2.5}}]}}, "charges_tried_and_not_held_with_the_passivant": {"r²SCAN": {"−2": "an electron lay in the stack's own empty states, wholly or in part"}}, "run_times": ["r²SCAN relaxation in our DFT code, 30 runs (285 to 286 atoms): 75 to 786 s each on 16 vCPUs (AMD EPYC, AMD EPYC 9755, AMD EPYC 9R45, Intel Xeon, Intel Xeon 6975P-C).", "search of the defect's forms with the learned potential PET-MAD, 6 runs (285 to 286 atoms): 274 to 578 s each on 16 vCPUs (AMD EPYC, Intel Xeon).", "r²SCAN single point with a search for lower states in our DFT code, 4 runs (285 to 286 atoms): 141 to 457 s each on 16 vCPUs (AMD EPYC, AMD EPYC 9755, Intel Xeon).", "r²SCAN rough single points on the proposed forms in our DFT code, 14 runs (285 to 286 atoms): 109 to 408 s each on 16 vCPUs (AMD EPYC, AMD EPYC 9755, Intel Xeon, Intel Xeon 6975P-C).", "r²SCAN relaxation in our DFT code, 35 runs (285 to 286 atoms): 11 to 30 s each on one H100.", "relaxations with a learned potential, and not DFT, 15 runs (285 to 286 atoms): 8 to 20 s each on one shared H100.", "r²SCAN single point with a search for lower states in our DFT code, 4 runs (285 to 286 atoms): 15 to 23 s each on one H100.", "HSE06 relaxation in our DFT code, 4 runs (285 to 286 atoms): 310 to 690 s each on 16 vCPUs (AMD EPYC, Intel Xeon).", "HSE06 single point with a search for lower states in our DFT code, 4 runs (285 to 286 atoms): 611 to 1,440 s each on 32 vCPUs (AMD EPYC, Intel Xeon).", "HSE06 relaxation in our DFT code, 12 runs (285 to 286 atoms): 15 to 48 s each on one H100.", "HSE06 single point with a search for lower states in our DFT code, 5 runs (285 to 286 atoms): 39 to 51 s each on one H100.", "HISS single point with a search for lower states in our DFT code, 5 runs (285 to 286 atoms): 54 to 95 s each on one H100.", "HISS single point with a search for lower states in our DFT code (285 atoms): 607 s on 32 vCPUs (AMD EPYC).", "TASK single point with a search for lower states in our DFT code, 5 runs (285 to 286 atoms): 13 to 28 s each on one H100.", "TASK single point with a search for lower states in our DFT code (285 atoms): 132 s on 16 vCPUs (AMD EPYC).", "r²SCAN displacements of hydrogen in our DFT code (286 atoms): 751 s on 16 vCPUs (Intel Xeon 6975P-C).", "HSE06 relaxation in our DFT code (286 atoms): 382 s on 32 vCPUs (AMD EPYC)."]}